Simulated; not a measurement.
{"formula": "SrZrO3", "space_group": "Imma", "property": "band gap under pressure", "method": {"name": "r²SCAN, from cells of slightly less and more volume with the shape and atoms relaxed, at 0 K", "program": "dft", "known_error": "In our tests of r²SCAN on nine mostly stiff crystals without moments, the gap's dE/d ln V was on average 1.0 eV from the measured one and its dE/dP 7 meV per GPa, though a soft crystal's error per GPa can be many times that."}, "notes": ["The remaining notes are on the crystal's structure and ground state.", "The gap in r²SCAN is typically 20 to 30% too narrow, by our tests."], "caution": "Some of these results are doubtful; see the notes after them.", "structure": {"cell": {"a": 5.825, "b": 8.181, "c": 5.843}, "sites": [["Sr", "4e", 0, 0.25, 0.4895], ["Zr", "4a", 0, 0, 0], ["O", "4e", 0, 0.25, 0.9179], ["O", "8g", 0.25, 0.0451, 0.25]], "relaxed_in": "r²SCAN", "starting_structure": "a calculated one from the Materials Project"}, "values": {"gap_slope_with_pressure_meV_per_GPa": 18.2, "gap_slope_with_log_volume_eV": -2.92, "least_direct_gap_slope_with_log_volume_eV": null, "hydrostatic_bulk_modulus_GPa": 160}, "measured": ["Measured on SrZrO3 (Pnma): bulk modulus 157 GPa (powder, quoted from McKnight et al. and Knight and Bull)."], "ground_state": {"method": "r²SCAN", "program": "dft", "energy_above_hull_meV_per_atom": 0, "band_gap_eV": 4.15, "magnetic_order": "none"}, "notes_on_the_results": {"notes": ["With 2% less and more volume (steps of 0.02 in ln V), and the shape and atoms relaxed, the pressure changes by +3.33 and −3.07 GPa, which is a bulk modulus of 160 GPa. Each 1% of volume changes a by 0.37%, b by 0.38% and c by 0.25%.", "The r²SCAN gap changes by +58 meV when squeezed and by −59 meV when stretched, so dE/d ln V is −2.92 eV and dE/dP is 18.2 meV per GPa.", "The least direct gap changes by +37 meV when squeezed and by −54 meV when stretched. Those make no single slope. The squeezed side alone gives a dE/d ln V of −1.84 eV and the stretched side −2.71, and neither counts as a result."]}, "run_times": {"this_property": ["r²SCAN relaxation in a fixed cell, 6 runs (10 atoms, 300 k-points): from 8 s (1 step) to 14 s (4 steps) on 16 vCPUs (AMD EPYC), summing to 63 s.", "r²SCAN single point with band energies, 3 runs (10 atoms, 4×4×4 k-mesh, bands at 56 k-points): 12 to 13 s each on 4 vCPUs (AMD EPYC), summing to 38 s.", "Together these used 19 vCPU-minutes."]}}